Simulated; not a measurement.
{"formula": "Sc2AuAlC", "space_group": "P4/mmm", "property": "Bader charges", "method": {"name": "r²SCAN, with Bader's analysis of the density", "program": "our DFT code", "known_error": "In our tests on over 100 crystals, our DFT code's and VASP's mean charges of an element differed by 0.01 e in the median, and by about 0.3 e at most, in perchlorates, where our DFT code's match a calculation with all the electrons."}, "notes": ["A Bader charge is not an oxidation state: in a salt it's usually smaller, and in an alloy it also counts how the atoms share the space.", "Our own script averages the atoms' charges, and gives any maximum of the density on a bond between two like atoms of a non-metal or metalloid to those atoms.", "Electrons between the atoms, as in an electride, count as an atom's unless the density has a maximum there.", "The values leave out spin–orbit coupling."], "values": {"mean_charges_e": {"Sc": 1.65, "Au": -2.16, "Al": 1.69, "C": -2.84}, "mean_basin_volumes_Å3": {"Sc": 10.6, "Au": 32.4, "Al": 8.9, "C": 18.1}}, "structure": {"cell": {"a": 4.549, "c": 3.891}, "sites": [["Sc", "2e", 0, 0.5, 0.5], ["Au", "1a", 0, 0, 0], ["Al", "1c", 0.5, 0.5, 0], ["C", "1d", 0.5, 0.5, 0.5]], "relaxed_in": "r²SCAN", "starting_structure": "a calculated one from the Alexandria database"}, "ground_state": {"method": "r²SCAN", "program": "our DFT code", "energy_above_hull_meV_per_atom": 65, "magnetic_order": "none"}, "run_times": {"this_property": ["Our DFT code, r²SCAN single point with Bader charges (5 atoms, 1,134 k-points): 13 s on 4 vCPUs (AMD EPYC)."]}}